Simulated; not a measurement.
{"step": "Hf(CH3O)(MeCp)2(CH3)(NH)* → Hf(CH3O)(MeCp)2(CH3)* + NH*", "abbreviations": {"MeCp": "methylcyclopentadienyl, C6H7"}, "face": "HfN(100)", "about": "Part of a network of reactions for the thermal atomic layer deposition of HfN on itself. The slab was cut from the crystal at rev-vdW-DF2's lattice (a = 4.529 Å), and is 6.9 Å thick, with its lowest 50% of atoms held and Hf and N outermost. In rev-vdW-DF2 it had the lowest surface energy of 6 endings with the film's own formula, of 6 low-index faces that aren't polar, each in its smallest cell. In rev-vdW-DF2's tests of this slab with Cl, CO and an adatom, a finer k-mesh than the energies' moved an energy of adsorption by up to 0.02 eV (1.1%), a wider cell (where the site was the same) by 0.01 eV (0.6%), and more held layers by 0.07 eV (3.0%), where the percentages are of those energies' mean size. Its low work function can bring the program's warning of density in the vacuum, but 7.5 Å more vacuum moved the energies of NH₃, NH₂ and Br by at most 0.001 eV (0.1% of their binding). Vibrations are taken on a rigid slab, so by the reduced mass the stretch of a bond to one of its N, other than H's, can be a quarter or more too low.", "method": "Plane-wave PAW DFT in our DFT code. rev-vdW-DF2 made the structures and vibrations, from starts that learned potentials proposed, and r²SCAN+rVV10, optB88-vdW and RPBE are single points on those structures. optB88-vdW is close kin to rev-vdW-DF2, so their agreement shows little, and RPBE has no dispersion, so it binds large fragments too weakly. A star marks what is adsorbed. Each fragment is alone in its cell on a clean face, where a film that grows is crowded and rough. Energies are electronic, with no zero-point energy unless they say so. The slab is Hf60N60, with its lowest 60 atoms held, in a cell of 1.54 nm² by 27.5 Å, with a dipole correction. Its k-mesh is 2×2 shifted for structures and 3×3 shifted for energies, which are extrapolated from a Gaussian smearing of 0.2 eV. Each energy had a search for lower electronic states. rev-vdW-DF2's also tested for a magnet, and the other methods have spin only where it found one. Wavenumbers are with the slab held still, so by the reduced mass the stretch of a bond to one of its atoms is too low, by up to about half where that atom is much the lighter. Reactants and products are each at their lowest found, and apart, from runs that aren't among those timed here. For a metal complex that any cycle doses, a whole silane, H2, O2, O3 and N2O, that is only among the forms in which it lands from the gas. Atoms count as bonded within 1.22 times the sum of their covalent radii plus 0.1 Å, and hollows of different stacking aren't told apart.", "search": "The learned potential PET-MAD began 18 scans and 40 guesses with the bonds half made, and refined the lowest, which it also tried at 24 other places. Another learned potential climbed from 32 copies of the lowest tops. DFT tried 2 of the lowest paths, and a lower one may exist. Moves between sites and conformers are taken to be faster than the step. One calculator jumped between all these structures, which is the likely cause of any warning on its trajectory's energy.", "known_errors": ["Against 15 barriers of small molecules on Ru, Rh, Ir and NiAl, derived from measurements (three are those of functionals that match molecular beams, one of them RPBE), the mean absolute error was 0.41 eV (46% of the mean size) in rev-vdW-DF2, 0.50 (55%) in r²SCAN+rVV10, 0.35 (39%) in optB88-vdW and 0.16 (18%) in RPBE. On average rev-vdW-DF2 put the 7 from the gas 0.56 eV (77%) too low, the 5 splittings on the surface 0.29 eV (31%) too low and the 3 recombinations 0.28 eV (22%) too high. In rev-vdW-DF2, 29 differences between them of over 0.2 eV (0.87 on average) were 58% off, and 86% had the right sign. So rev-vdW-DF2 missed our pass mark (0.2 eV and 25%, with differences under 50% off and 85% right in sign). RPBE met it. Trends between faces are barely tested. No measured case had a halogen, a precursor or a large ligand, or was on Mo or a silicide.", "In all 26 whole reactions that were checked against tabulated enthalpies (of metal halides, carbonyls and RuO₄), all four methods put the way from the gaseous precursor to the film too far uphill, by a mean 1.6 to 1.9 eV a molecule (47% to 57% of the mean size). Their spread doesn't show this error, and how it's shared among the steps is unknown.", "A random 162 steps were searched again on PET-MAD alone, about three times as hard and from another seed. In rev-vdW-DF2 its top was over 0.1 eV lower (about 14% of a typical barrier) in 24, and that much higher in 11. Only 10 of the lower ones were converged saddles that lead to the products, and those were at most 0.5 eV lower.", "As a test of the program alone, VASP made r²SCAN+rVV10 single points on the same structures for 1099 steps of smaller fragments without spin. Its barriers differed from our DFT code's by a mean 0.004 eV (0.6% of their mean size), and by at most 0.03."], "outcome": "The top is a saddle that was converged on DFT's forces, with a negative curvature along its mode. DFT relaxations from its two sides gave the structures before and after it. Those could stop at 0.05 eV/Å, so either may be a shelf and no true minimum.", "top_above_the_reactants_eV": {"rev-vdW-DF2": 1.67, "r²SCAN+rVV10": 1.71, "optB88-vdW": 1.69, "RPBE": 2.31, "range": "0.64 eV, 35% of their mean size (0.04 eV without RPBE)"}, "reaction_energy_eV": {"r²SCAN+rVV10": 0.23, "optB88-vdW": 0.3, "RPBE": 0.65, "signs": "agree"}, "rates": {"about": "By transition-state theory, at kT/h over the highest in free energy of the top and the two sides, with no tunnelling, diffusion or count of equivalent paths. Where two fragments meet, a constant is per site, and is to be multiplied by both coverages. The adsorbate's atoms vibrate harmonically on a rigid slab, with imaginary modes and those under 50 cm⁻¹ raised to that, which understates the entropy of what is loosely bound.", "°C": [200, 300, 400], "forward": {"rev-vdW-DF2_zero_point_change_to_the_top_eV": -0.04, "rev-vdW-DF2_prefactor_over_the_top_at_300_°C_per_s": "2.5e+12", "log10_rate_constant_per_s": {"rev-vdW-DF2": [-4.9, -1.9, 0.2], "r²SCAN+rVV10": [-5.4, -2.3, -0.1], "optB88-vdW": [-5.2, -2.1, 0.0], "RPBE": [-11.7, -7.5, -4.5], "range": [6.8, 5.6, 4.7], "range_without_RPBE": [0.5, 0.4, 0.3]}}, "backward": {"rev-vdW-DF2_zero_point_change_to_the_top_eV": 0.01, "rev-vdW-DF2_prefactor_over_the_top_at_300_°C_per_s": "7.3e+11", "log10_rate_constant_per_s": {"rev-vdW-DF2": [-3.2, -0.6, 1.3], "r²SCAN+rVV10": [-4.0, -1.3, 0.7], "optB88-vdW": [-3.1, -0.5, 1.3], "RPBE": [-5.9, -2.8, -0.6], "range": [2.8, 2.3, 1.9], "range_without_RPBE": [0.9, 0.8, 0.6]}}}, "in_rev-vdW-DF2": {"apart": {"Hf(CH3O)(MeCp)2(CH3)(NH)*": "Hf to 1 Hf; C to 1 Hf; O to 1 Hf; N to 1 Hf", "Hf(CH3O)(MeCp)2(CH3)*": "Hf to 4 Hf and 1 N; C to 1 Hf (×3); H to 1 Hf; O to 1 Hf", "NH*": "N to 1 Hf"}, "along_the_path": {"before": {"eV_against_the_top_on_the_structures_mesh": -1.17, "parting_Hf1–N37_Å": 2.06, "bonded": "Hf to 4 Hf and 1 N; C to 1 Hf (×2); O to 1 Hf; N to 1 Hf"}, "top": {"eV_against_the_top_on_the_structures_mesh": 0.0, "parting_Hf1–N37_Å": 3.54, "bonded": "Hf to 4 Hf and 1 N; C to 1 Hf (×2); H to 1 Hf; O to 1 Hf; N to 1 Hf"}, "after": {"eV_against_the_top_on_the_structures_mesh": -0.7, "parting_Hf1–N37_Å": 4.17, "bonded": "Hf to 4 Hf and 1 N; C to 1 Hf (×3); H to 1 Hf (×2); O to 1 Hf; N to 2 Hf"}}, "at_the_top": {"bonds_to_the_slab_Å": {"Hf1–N(s)": [2.29], "Hf1–Hf(s)": [3.18, 3.28, 3.56, 3.57], "C2–Hf(s)": [2.42], "C24–Hf(s)": [2.82], "H25–Hf(s)": [2.35], "O36–Hf(s)": [2.16], "N37–Hf(s)": [1.92]}, "own_bonds_Å": {"Hf1–C2": 2.35, "Hf1–H5": 2.27, "C6–C10": 1.49, "C10–C11": 1.38, "Hf1–C13": 2.57, "C11–C13": 1.45, "C13–C15": 1.45, "C10–C17": 1.44, "C15–C17": 1.38, "Hf1–C23": 2.76, "C19–C23": 1.5, "Hf1–C24": 2.62, "C23–C24": 1.43, "Hf1–C26": 2.51, "C24–C26": 1.43, "Hf1–C28": 2.47, "C26–C28": 1.41, "Hf1–C30": 2.63, "C23–C30": 1.41, "C28–C30": 1.43, "Hf1–O36": 2.09, "C32–O36": 1.41}, "bader_charge_e": -1.54, "bader_charges_e": {"Hf1": 2.1, "C2": -0.65, "C6": -0.01, "C10": -0.05, "C11": -0.09, "C13": -0.27, "C15": -0.07, "C17": -0.07, "C19": 0.03, "C23": -0.07, "C24": -0.28, "C26": -0.18, "C28": -0.19, "C30": -0.13, "C32": 0.54, "O36": -1.22, "N37": -1.36}, "work_function_eV": {"clean": 2.87, "with_it": 3.2}, "d_band_centre_of_the_bonded_atoms_when_clean_eV": 1.44, "largest_move_of_a_slab_atom_Å": 0.44, "wavenumbers_cm-1": "45i 48 55 66 67 76 88 105 107 118 133 136 156 161 169 181 191 210 219 233 240 248 264 269 302 311 328 337 342 351 367 375 405 450 518 562 585 588 601 607 612 627 629 663 678 684 736 759 800 833 836 844 866 881 921 941 957 973 984 1006 1012 1017 1020 1036 1041 1058 1069 1115 1132 1201 1204 1216 1222 1225 1303 1314 1324 1341 1350 1358 1367 1378 1387 1399 1417 1419 1424 1426 1439 1446 1454 1487 1520 2746 2801 2822 2902 2904 2930 2947 2949 2956 2957 3005 3011 3020 3069 3085 3096 3110 3122 3128 3138 3472", "structure_Å": "Hf1 0.00 0.00 2.48; C2 1.89 1.40 2.37; H3 1.82 2.44 2.72; H4 2.90 1.18 1.98; H5 1.93 0.83 3.33; C6 0.71 5.12 2.99; H7 1.59 4.96 2.31; H8 -0.16 5.46 2.38; H9 1.01 5.98 3.62; C10 0.37 3.89 3.76; C11 -0.62 2.99 3.42; H12 -1.33 3.12 2.61; C13 -0.48 1.80 4.24; H14 -1.35 1.25 4.59; C15 0.58 2.11 5.18; H16 0.90 1.46 6.00; C17 1.11 3.35 4.87; H18 1.96 3.83 5.35; C19 -3.07 -2.14 3.57; H20 -3.47 -1.82 2.59; H21 -3.60 -1.58 4.35; H22 -3.30 -3.21 3.69; C23 -1.59 -1.94 3.64; C24 -0.65 -2.52 2.73; H25 -0.92 -3.33 2.04; C26 0.67 -2.30 3.23; H27 1.60 -2.68 2.82; C28 0.55 -1.48 4.38; H29 1.37 -1.13 5.01; C30 -0.84 -1.27 4.63; H31 -1.26 -0.72 5.47; C32 -3.11 0.97 2.82; H33 -3.32 2.05 2.80; H34 -3.98 0.44 2.37; H35 -3.03 0.63 3.86; O36 -1.94 0.67 2.09; N37 3.23 -1.35 1.98; H38 3.64 -1.29 2.92; Hf(s) -1.73 0.83 -0.05; Hf(s) 1.43 1.61 0.01; Hf(s) -0.89 -2.31 -0.07; Hf(s) 2.36 -1.52 0.28; N(s) 0.28 -0.36 0.24"}}, "notes": ["Whatever has over nine atoms other than H is in a wider cell than the rest. Each energy is taken against its own cell's clean slab."], "run_times": ["a search for a fragment's poses with the learned potential PET-MAD (158 atoms): 2,524 s on 16 vCPUs (AMD EPYC).", "a search for a step's saddles with the learned potential PET-MAD (158 atoms): 6,201 s on 16 vCPUs (Intel Xeon).", "rev-vdW-DF2 search for a saddle and its ends in our DFT code, with the learned potential PET-MAD choosing the steps (158 atoms): 4,963 s on 16 vCPUs (Intel Xeon).", "rev-vdW-DF2 relaxation of a slab in our DFT code (120 atoms): 125 s on 16 vCPUs (AMD EPYC).", "a run of our DFT code that needed more memory, 2 runs (120 to 158 atoms): 335 to 345 s each on 16 vCPUs (AMD EPYC).", "rev-vdW-DF2 single point on a slab in our DFT code, with a search for lower electronic states, 2 runs (120 to 158 atoms): 1,102 to 1,276 s each on 32 vCPUs (Intel Xeon).", "r²SCAN+rVV10 single point on a slab in our DFT code, with a search for lower electronic states, 2 runs (120 to 158 atoms): 994 to 1,146 s each on 16 vCPUs (Intel Xeon).", "optB88-vdW single point on a slab in our DFT code, with a search for lower electronic states, 2 runs (120 to 158 atoms): 323 to 1,143 s each on 16 vCPUs (Intel Xeon).", "RPBE single point on a slab in our DFT code, with a search for lower electronic states, 2 runs (120 to 158 atoms): 226 to 423 s each on 16 vCPUs (Intel Xeon).", "rev-vdW-DF2 single point on a slab in our DFT code, with a search for lower electronic states (120 atoms): 122 s on 16 vCPUs (AMD EPYC).", "searches for saddles and their ends with a learned potential, and not DFT (158 atoms): 36 s on one shared H100.", "rev-vdW-DF2 force constants of an adsorbate by finite differences in our DFT code, 7 runs (158 atoms): 1,233 to 3,079 s each on 16 vCPUs (AMD EPYC, Intel Xeon)."]}